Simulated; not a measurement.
{"formula": "YFe4P12", "space_group": "Im-3", "property": "orbital make-up of the electronic states", "method": {"name": "r²SCAN, with Löwdin's projections of the states", "program": "our DFT code", "known_error": "In our tests on 61 crystals, our DFT code and VASP agreed within 0.05 eV on a centre and 1 point on a share nine times in ten, but another choice of orbitals often changes a share by 10 to 60% of itself, and typically moves a centre by 0.1 eV, or by 0.3 for an early metal's d and 0.7 for a metal's p."}, "notes": ["Our DFT code projects the states on free atoms' orbitals, made orthogonal by Löwdin's method, and our own script averages over energy, so counts and shares are approximate.", "A shell's centre is the mean energy of the middle 80% of its filled states, over all its element's atoms, and its marks are the means around their 10% and 90% points. Its count includes its share of the bonds, so a formally empty shell has one too.", "Energies are from the Fermi level, and states are counted down to −12 eV, or −17 for Y 4d and P 3p. A shell may have gaps between its marks, so its centre is a mean and needn't be a level. Weight in a distant band can pull a mark far out, and the centre too.", "Densities of states are of both spins, and are converged to about 5%, except beside narrow peaks and in dips. Those at the Fermi level are averaged over about 0.1 eV, so beside a steep edge they take in its tail.", "The rest of the states lies in shells that aren't named, such as most elements' outer s, or in no orbital, as between the atoms. Most metals' empty p shells aren't projected on, so their neighbours' counts and shares take in part of that weight.", "The d shell of Y is wide enough to take in part of the neighbours' states, so its weight in the filled states and at the Fermi level can be too high.", "The remaining notes are on the crystal's structure and ground state.", "r²SCAN puts the magnetic metals Cr, Fe and Co too low in energy beside many of their compounds, so one that has been made can seem unstable, most of all where that element is among its competing phases."], "structure": {"cell": {"a": 7.757}, "sites": [["Y", "2a", 0, 0, 0], ["Fe", "8c", 0.25, 0.25, 0.25], ["P", "24g", 0, 0.1499, 0.3521]], "relaxed_in": "r²SCAN", "starting_structure": "a calculated one from the Materials Cloud three-dimensional crystals database, as copied in the data set Massive Atomic Diversity"}, "values": {"filled_shells": {"Y 4d": {"electrons_per_atom": 2.2, "centre_eV": -4.21, "lower_mark_eV": null, "upper_mark_eV": -0.8}, "Fe 3d": {"electrons_per_atom": 7.1, "centre_eV": -1.4, "lower_mark_eV": -4.2, "upper_mark_eV": -0.3}, "P 3p": {"electrons_per_atom": 3.4, "centre_eV": -3.95, "lower_mark_eV": -9.2, "upper_mark_eV": -1.0}}, "states_at_the_fermi_level_per_eV_per_atom": 0.37, "mean_states_per_eV_per_atom_in_ranges_from_the_fermi_level": {"−1.5 to 0 eV": 1.02, "−0.3 to 0 eV": 0.75, "0 to 0.3 eV": 0.16, "0 to 1.5 eV": 0.064}, "shares_at_the_fermi_level_percent": {"Fe 3d": 46, "P 3p": 44, "Y 4d": 1, "the rest": 9}, "states_at_the_fermi_level_per_eV_per_atom_of_its_element": {"Y 4d": 0.066, "Fe 3d": 0.72, "P 3p": 0.23}}, "ground_state": {"method": "r²SCAN", "program": "our DFT code", "energy_above_hull_meV_per_atom": 31, "magnetic_order": "none"}, "notes_on_the_results": {"notes": ["Part of Y 4d lies far down, among the s bands, which pull its lower mark down to −11.0 eV, so that isn't given as a value.", "Within 1.5 eV of the Fermi level the density of states, per eV and atom and averaged over about 0.1 eV, is highest (1.48) at −0.35 eV. It stays above half of that from −1.13 to −0.18 eV. Unaveraged, it is under 0.002, as in a gap or a very light band, from about +1.13 to +1.33 eV."]}, "run_times": {"this_property": ["Our DFT code, r²SCAN single point with density of states (17 atoms, 7×7×7 k-mesh, 12×12×12 k-mesh for the density of states): 16 s on 16 vCPUs (AMD EPYC)."]}}